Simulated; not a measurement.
{"formula": "K2PdH6", "space_group": "Fm-3m", "property": "orbital make-up of the electronic states", "method": {"name": "r²SCAN, with Löwdin's projections of the states", "program": "our DFT code", "known_error": "In our tests on 61 crystals, our DFT code and VASP agreed within 0.05 eV on a centre and 1 point on a share nine times in ten, but another choice of orbitals often changes a share by 10 to 60% of itself, and typically moves a centre by 0.1 eV, or by 0.3 for an early metal's d and 0.7 for a metal's p."}, "notes": ["Our DFT code projects the states on free atoms' orbitals, made orthogonal by Löwdin's method, and our own script averages over energy, so counts and shares are approximate.", "A shell's centre is the mean energy of the middle 80% of its filled states, over all its element's atoms, and its marks are the means around their 10% and 90% points. Its count includes its share of the bonds, so a formally empty shell has one too.", "Energies are from the valence-band top, and states are counted down to −12 eV, or −17 for K 3p. A shell may have gaps between its marks, so its centre is a mean and needn't be a level. Weight in a distant band can pull a mark far out, and the centre too.", "The shares of the highest filled and the lowest empty state are means over any states that are degenerate with them. Those within 0.3 eV can differ, since a flatter band nearby can outweigh that state.", "The rest of the states lies in shells that aren't named, such as most elements' outer s, or in no orbital, as between the atoms. Most metals' empty p shells aren't projected on, so their neighbours' counts and shares take in part of that weight.", "The remaining notes are on the crystal's structure and ground state.", "The gap in r²SCAN is typically 20 to 30% too narrow, by our tests."], "structure": {"cell": {"a": 8.133}, "sites": [["K", "8c", 0.25, 0.25, 0.25], ["Pd", "4a", 0, 0, 0], ["H", "24e", 0.2002, 0, 0]], "relaxed_in": "r²SCAN", "starting_structure": "a calculated one from the Alexandria database"}, "values": {"filled_shells": {"K 3p": {"electrons_per_atom": 6.0, "centre_eV": -11.65, "lower_mark_eV": -11.7, "upper_mark_eV": -11.6}, "Pd 4d": {"electrons_per_atom": 9.0, "centre_eV": -2.07, "lower_mark_eV": -4.0, "upper_mark_eV": -1.3}, "H 1s": {"electrons_per_atom": 1.3, "centre_eV": -1.19, "lower_mark_eV": -4.0, "upper_mark_eV": -0.1}}, "shares_within_0.3_eV_of_the_valence_band_top_percent": {"H 1s": 95, "the rest": 5}, "shares_within_0.3_eV_of_the_conduction_band_bottom_percent": {"H 1s": 59, "Pd 4d": 17, "the rest": 24}, "shares_of_the_highest_filled_state_percent": {"H 1s": 96, "the rest": 4}, "shares_of_the_lowest_empty_state_percent": {"H 1s": 60, "Pd 4d": 17, "the rest": 23}}, "ground_state": {"method": "r²SCAN", "program": "our DFT code", "energy_above_hull_meV_per_atom": 0, "magnetic_order": "none"}, "notes_on_the_results": {"notes": ["The highest energy at which K 3p holds most of the states is −11.50 eV, and the next band begins 7.20 eV above that."]}, "run_times": {"this_property": ["Our DFT code, r²SCAN single point with density of states (9 atoms, 6×6×6 k-mesh, 12×12×12 k-mesh for the density of states): 12 s on 4 vCPUs (Intel Xeon)."]}}